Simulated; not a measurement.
{"formula": "TmMn6Ga2Sn4", "space_group": "P6/mmm", "property": "orbital make-up of the electronic states", "method": {"name": "r²SCAN, with Löwdin's projections of the states", "program": "our DFT code", "known_error": "In our tests on 61 crystals, our DFT code and VASP agreed within 0.05 eV on a centre and 1 point on a share nine times in ten, but another choice of orbitals often changes a share by 10 to 60% of itself, and typically moves a centre by 0.1 eV, or by 0.3 for an early metal's d and 0.7 for a metal's p."}, "notes": ["Our DFT code projects the states on free atoms' orbitals, made orthogonal by Löwdin's method, and our own script averages over energy, so counts and shares are approximate.", "A shell's centre is the mean energy of the middle 80% of its filled states, over all its element's atoms, and its marks are the means around their 10% and 90% points. Its count includes its share of the bonds, so a formally empty shell has one too.", "Energies are from the Fermi level, and states are counted down to −12 eV, or −17 for Tm 5d, Ga 4s, Ga 4p, Sn 5s and Sn 5p. A shell may have gaps between its marks, so its centre is a mean and needn't be a level. Weight in a distant band can pull a mark far out, and the centre too.", "Densities of states are of both spins, and are converged to about 5%, except beside narrow peaks and in dips. Those at the Fermi level are averaged over about 0.1 eV, so beside a steep edge they take in its tail.", "The rest of the states lies in shells that aren't named, such as most elements' outer s, or in no orbital, as between the atoms. Most metals' empty p shells aren't projected on, so their neighbours' counts and shares take in part of that weight.", "The d shell of Tm is wide enough to take in part of the neighbours' states, so its weight in the filled states and at the Fermi level can be too high.", "These states are calculated without spin–orbit coupling, which would split Sn 5p.", "The remaining notes are on the crystal's structure and ground state.", "Tm is calculated as trivalent, with its 4f electrons held in the core, so their moment and levels are left out. Its PAW file is pslibrary's, regenerated with an added f projector that was set by agreement with VASP.", "r²SCAN puts grey tin, the reference for Sn, about 0.1 eV per atom too far below white tin, the metal (against the real difference in Mehl et al., arXiv:2010.07168). So a metal's formation energy can be about 0.1 eV too high for each Sn atom, as our fit to measured intermetallics also finds, with a wide scatter. That changes its energy above the hull only where elemental Sn is a competing phase.", "r²SCAN can give a metal moments that are too large, or that the real one lacks, and can choose the wrong order.", "r²SCAN's large moments on Mn made several metals' volumes over 5% too large in our tests."], "caution": "The crystal's structure or ground state is in some doubt; see the notes after the results.", "values": {"filled_shells": {"Tm 5d": {"electrons_per_atom": 2.3, "centre_eV": -2.73, "lower_mark_eV": -7.2, "upper_mark_eV": -0.4}, "Mn 3d": {"electrons_per_atom": 5.7, "centre_eV": -2.82, "lower_mark_eV": -4.3, "upper_mark_eV": -0.8}, "Ga 4s": {"electrons_per_atom": 1.3, "centre_eV": -6.92, "lower_mark_eV": -8.8, "upper_mark_eV": -2.8}, "Ga 4p": {"electrons_per_atom": 2.7, "centre_eV": -2.93, "lower_mark_eV": -6.4, "upper_mark_eV": -0.7}, "Sn 5s": {"electrons_per_atom": 1.5, "centre_eV": -7.53, "lower_mark_eV": -10.5, "upper_mark_eV": -2.7}, "Sn 5p": {"electrons_per_atom": 2.9, "centre_eV": -3.39, "lower_mark_eV": -7.7, "upper_mark_eV": -0.8}}, "states_at_the_fermi_level_per_eV_per_atom": 0.6, "mean_states_per_eV_per_atom_in_ranges_from_the_fermi_level": {"−1.5 to 0 eV": 0.58, "−0.3 to 0 eV": 0.68, "0 to 0.3 eV": 0.58, "0 to 1.5 eV": 0.64}, "shares_at_the_fermi_level_percent": {"Mn 3d": 60, "Sn 5p": 15, "Tm 5d": 9, "Ga 4p": 5, "Sn 5s": 2, "Ga 4s": 1, "the rest": 8}, "states_at_the_fermi_level_per_eV_per_atom_of_its_element": {"Tm 5d": 0.67, "Mn 3d": 0.78, "Ga 4s": 0.023, "Ga 4p": 0.21, "Sn 5s": 0.039, "Sn 5p": 0.29}}, "structure": {"cell": {"a": 5.526, "c": 8.846}, "sites": [["Tm", "1a", 0, 0, 0], ["Mn", "6i", 0.5, 0, 0.2324], ["Ga", "2c", "1/3", "2/3", 0], ["Sn", "2d", "1/3", "2/3", 0.5], ["Sn", "2e", 0, 0, 0.3356]], "relaxed_in": "r²SCAN", "starting_structure": "a calculated one from the Materials Project"}, "ground_state": {"method": "r²SCAN", "program": "our DFT code", "energy_above_hull_meV_per_atom": 7, "magnetic_order_without_4f_moments": "antiferromagnetic"}, "notes_on_the_results": {"notes": ["Within 1.5 eV of the Fermi level the density of states, per eV and atom and averaged over about 0.1 eV, is highest (0.87) at +1.40 eV. Within 1.5 eV of the Fermi level it is lowest (0.46) at +0.40 eV.", "The remaining notes are on the crystal's structure and ground state.", "In its magnetic order, a distortion strains the crystal by up to 0.9% and shifts atoms by up to 0.05 Å, which is averaged out in the structure that is given."]}, "run_times": {"this_property": ["Our DFT code, r²SCAN single point with density of states (26 atoms, 112 k-points, 672-point k-mesh for the density of states, spin-polarised): 16 min on 16 vCPUs (AMD EPYC)."]}}